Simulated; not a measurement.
{"formula": "Mn2Sc2O7", "space_group": "Fd-3m", "property": "a calculation that gave no result", "of": {"calculation": "a search for hops in a learned potential", "settings": {"ion": "O", "by": "interstitial"}}, "method": {"name": "a search for hops in a learned potential, for the crystal as relaxed in r²SCAN+U (U = 1.7 eV on Mn)", "program": "UPET 0.3.1, and the DFT code"}, "notes": ["The remaining notes are on the crystal's structure and ground state.", "In our tests on oxides, the gap in r²SCAN with a U missed measured ones by 0.5 eV on average, and was about as often too wide as too narrow.", "r²SCAN+U can choose the wrong magnetic order, or give one to a crystal that really has none."], "structure": {"origin_choice": 2, "cell": {"a": 9.59}, "sites": [["Mn", "16c", 0, 0, 0], ["Sc", "16d", 0.5, 0.5, 0.5], ["O", "8b", 0.375, 0.375, 0.375], ["O", "48f", 0.3351, 0.125, 0.125]], "relaxed_in": "r²SCAN+U (U = 1.7 eV on Mn)", "starting_structure": "a calculated one from the Materials Project"}, "ground_state": {"method": "r²SCAN+U", "program": "dft", "energy_above_hull_meV_per_atom": 0, "magnetic_order": "ferromagnetic"}, "notes_on_the_results": {"notes": ["No barrier is given for interstitial O, since the search in the learned potential failed to reach the saddle of a hop that may decide the barrier. So DFT had no sound path to calculate. The search ran in the learned potential PET-OMat, in a supercell of 88 atoms that repeats every 9.6 Å, with the crystal's lattice held. The interstitial and its saddles were then relaxed again in a cell of 176 atoms (13.6 Å), whose energies are given. The potential has no notion of charge. The interstitial can rest in several forms. Form A is at (0.18, 0.39, 0.39), with 2 Sc at 2.04 Å and 1 O at 1.41 Å. Form B, which is 0.45 eV higher, is at (0.05, 0.11, 0.35), with 1 Mn at 1.85 Å, 1 Sc at 2.13 Å and 1 O at 1.42 Å. Form C, which is 0.54 eV higher, is a pair of O atoms 1.47 Å apart that share one O1 site. Form D, which is 0.55 eV higher, is at (0.10, 0.55, 0.15), with 2 Sc at 2.00 Å and 1 O at 1.47 Å. Energies are counted from the interstitial's lowest form. The interstitial's lowest hops are one from form C to form D, of 0.76 Å, with its saddle at 0.58 eV in the smaller cell; one from form A to form B, of 0.93 Å, at 0.88 eV; one from form B to form B, of 0.73 Å, at 0.93 eV; one from form B to form B, of 2.54 Å, at 1.08 eV; one from form A to form B, of 2.34 Å, at 1.32 eV. A saddle that is given only for the smaller cell couldn't be followed into the larger. Of 23 candidate hops, 8 were followed to a saddle. The search dropped 7 of the 23 beforehand, for lying over about 5 eV halfway or for sliding to another resting place. As the potential relaxes them, without DFT, the hops that it followed to a saddle cross the crystal in all three directions at 1.08 eV, which is at best an upper limit. That figure doesn't count as a value. As the potential relaxes it, a form of the interstitial has equivalent places 0.6 Å apart, which the search counts as one. No saddle was sought for the step between them, so if the path needs that step, the barrier may be higher. Halfway along, and roughly relaxed by the potential in the smaller cell, 2 hops whose saddles weren't reached lie at 0.08 eV (though its saddle is probably over 0.48) and 0.48 eV. The search broke down there, so that is no result. One of their bands had its highest image at 2.48 eV when given up, which is no result either. Every barrier, place, length and energy here, but the perfect crystal's, comes from structures that the learned potential relaxed and DFT didn't. Fixed settings of the search for hops, unless a run says otherwise: BFGS relaxes the defect's forms to 0.015 eV/Å or for 150 steps, whichever comes first. Each hop is first relaxed halfway along, in up to 5 of the roomiest ways past the atoms in between. Only hops that may bear on a barrier, and a few more, get a band, by one of those ways. Another way gets one only if its middle lies below that band's top, so a lower way can be missed. A band starts with 5 to 9 images between its ends, and has springs of 1 eV/Å² and the improved tangent. FIRE moves it to 0.3 eV/Å or for 25 steps, and then, with its top image climbing and looser limits for the others, to 0.04 eV/Å or for 80 steps. A band that passes a resting place is split there. A top image that hasn't settled is then moved on its own, by BFGS. A hop is given up if its ends relax to other places, if over 0.12 eV/Å is left on its top image, or if an atom jumps over 2.2 Å between images. In a larger cell BFGS relaxes each form and saddle to 0.01 eV/Å or for 110 steps, with a saddle kept from moving along its unstable mode, or along its band if none is found. It counts as lost there if its fastest atom's distance to one of its 4 nearest neighbours changes by over 0.3 Å. Any band still running 120 minutes into the search is stopped, and so is any relaxation at 180 minutes. Fixed settings of the denser bands in PET-OMat: up to 12 hops that still have no saddle, and may decide the easiest path or the barrier that was asked for, get such bands from two starts, and keep the lower. Those have 7 to 35 images between their ends, whatever number the run has set, and springs of 5 eV/Å². FIRE moves them whole for up to 250 steps, and only then do their top images climb, by BFGS. They are given up 220 minutes into the search, and in this potential the search's other two limits on time are 180 minutes longer than usual. Within one search, any second potential only recalculates the energies, with no atom moved, and its figures aren't given here."]}, "run_times": {"this_calculation": ["The learned potential PET-OMat, relaxations and nudged elastic bands for an interstitial's hops, then single points of the smaller cell in MACE-MPA-0 (89 atoms, at least 8 paths, minima and saddles relaxed again with 177 atoms): 3.5 h on 16 vCPUs (AMD EPYC)."]}}